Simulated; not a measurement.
{"formula": "K2BaNpS4", "space_group": "P2/m", "property": "relaxed structure and formation energy", "method": {"name": "r²SCAN+rVV10", "program": "dft", "known_error": "On compounds of Pa to Cm in our tests, with or without rVV10, it missed over 50 measured formation enthalpies by 0.07 to 0.08 eV per atom and 147 volumes by 2.2% on average."}, "notes": ["A learned potential took the relaxation's first steps, and DFT finished it. No distortion of lower symmetry was looked for, except any that an order of spins or orbitals brings, so the crystal may be unstable against one.", "The values with spin–orbit coupling rest on a further run, with no atom moved and the spins started along c. All the others leave it out. With Pa to Cm we haven't tested the coupling's effect on the formation energy against measurement, and it can differ much between functionals and between programs.", "The hull is built from a list of measured and predicted phases of these elements, in the same method. Most of those were relaxed by a learned potential and then loosely by DFT, which in a few left the potential's cell as it was.", "In our tests the cohesive energies of Th to Cm missed by up to 1 eV per atom.", "A label such as K1 counts that element's sites, in the structure's order.", "The formation energy is relative to bcc K, bcc Ba, α-Np and orthorhombic S₈.", "Our list of phases has no other structure of this formula, so none was compared.", "A partly filled 5f shell has several states in r²SCAN, and a calculation can end in one that is up to 0.1 eV per atom above the lowest, with another gap and another ranking of the magnetic orders.", "The moments on neptunium are the spins alone, without the orbital moment, which opposes the spin and is usually as large or larger. The real moments on neptunium, and their order, may be quite different, or they may vanish.", "Neptunium has no stable isotope, so this crystal is radioactive.", "r²SCAN+rVV10 can choose the wrong magnetic order, or give one to a crystal that really has none."], "caution": "Some of these results are doubtful; see the notes after them.", "structure": {"cell": {"a": 7.623, "b": 4.238, "c": 7.6, "beta": 108.77}, "sites": [["K", "1a", 0, 0, 0], ["K", "1e", 0.5, 0.5, 0], ["Ba", "1f", 0, 0.5, 0.5], ["Np", "1g", 0.5, 0, 0.5], ["S", "2m", 0.2806, 0, 0.7118], ["S", "2n", 0.291, 0.5, 0.2946]], "relaxed_in": "r²SCAN+rVV10", "before_relaxation": {"source": "a calculated one from the Alexandria database", "space_group": "P2/m", "cell": {"a": 7.639, "b": 4.271, "c": 7.764, "beta": 108.9}, "sites": [["K", "1a", 0, 0, 0], ["K", "1e", 0.5, 0.5, 0], ["Ba", "1f", 0, 0.5, 0.5], ["Np", "1g", 0.5, 0, 0.5], ["S", "2m", 0.2831, 0, 0.7092], ["S", "2n", 0.2954, 0.5, 0.2991]]}}, "values": {"formation_energy_eV_per_atom": -1.884, "energy_above_hull_meV_per_atom": 55, "cohesive_energy_eV_per_atom": 4.55, "band_gap_eV": 0.9, "gap_is_direct": false, "least_direct_gap_eV": 0.95, "density_g_per_cm3": 4.15, "volume_Å3_per_atom": 29.06, "magnetic_order": "ferromagnetic", "kind_of_order_is_decided_in_this_method": false, "net_moment_μB_per_formula_unit": 3.0, "formation_energy_with_spin_orbit_eV_per_atom": -1.895, "band_gap_with_spin_orbit_eV": 0.96, "dimensions_of_bonding": 3, "is_polar": false, "nearest_neighbours_Å": {"Np–S": 2.67, "Ba–S": 3.07, "K–S": 3.12}, "neighbours": {"K1": "6 S (4 at 3.35 and 2 at 3.52 Å) [KS₆ octahedron, angles 78 to 102°]", "K2": "6 S (4 at 3.12 and 2 at 3.14 Å) [KS₆ octahedron, angles 77 to 103°]", "Ba": "6 S (4 at 3.07 and 2 at 3.10 Å) [BaS₆ octahedron, angles 77 to 103°]", "Np": "6 S (2 at 2.67 and 4 at 2.80 Å) [NpS₆ octahedron, angles 82 to 98°]", "S1": "1 Np at 2.67 Å, 2 Ba at 3.07 Å and 3 K (2 at 3.12 and 1 at 3.52 Å)", "S2": "2 Np at 2.80 Å (98° apart), 1 Ba at 3.10 Å and 3 K (1 at 3.14 and 2 at 3.35 Å)"}, "lowest_mixture_of_other_formulas": [{"formula": "K2NpS3", "space_group": "C2/m", "share_of_atoms": 0.75, "formation_energy_eV_per_atom": -1.769, "structure_is_from": "Alexandria"}, {"formula": "BaS", "space_group": "Fm-3m", "share_of_atoms": 0.25, "formation_energy_eV_per_atom": -2.448, "structure_is_from": "the Materials Project"}], "energy_above_that_mixture_meV_per_atom": 55}, "notes_on_the_results": {"notes": ["Another state ties with parallel spins, which are shown by convention.", "Through its 6 S, Ba shares edges with 2 Ba and 4 Np. Through its 6 S, Np shares edges with 4 Ba and 2 Np. That count leaves out K.", "The magnetic order is undecided, since the lowest states are too close to rank with confidence.", "The band gap is indirect, from the zone-boundary point k = (0.5, 0.5, −0.5) to the zone-boundary point k = (0, 0.5, 0.5). Both edges of the gap belong to the majority spin. The least direct gap within one spin lies at the zone-boundary point k = (0.5, 0.5, 0). r²SCAN puts the filled 5f levels of neptunium too high and the empty ones too low, so the real gap may be much wider than r²SCAN's. Here k is in the reciprocal axes of the conventional cell."]}, "run_times": {"relaxation_and_ground_state": ["The learned potential PET-OMat, first guess at the structure, which DFT may not use (8 atoms): 13 s on 4 vCPUs (AMD EPYC).", "r²SCAN+rVV10 single point, 8 runs (8 atoms): from 36 s (80 k-points, light settings) to 87 s (96 k-points, spin-polarised, light settings) on 4 vCPUs (Intel Xeon), summing to 8.2 min.", "r²SCAN+rVV10 single point, 15 runs (spin-polarised): from 19 s (16 atoms, 40 k-points, light settings) to 2.4 min (32 atoms, 24 k-points, light settings) on 16 vCPUs, summing to 14 min.", "r²SCAN+rVV10 relaxation (8 atoms, 80 k-points, spin-polarised, 6 steps): 86 s on 16 vCPUs (Intel Xeon).", "r²SCAN+rVV10 single point with band energies, 2 runs (8 atoms, 200 k-points, spin-polarised): 28 s (bands at 34 k-points) and 61 s (bands at 147 k-points) on 16 vCPUs (Intel Xeon).", "r²SCAN+rVV10 single point with band energies (8 atoms, 54 k-points, bands at 15 k-points, spin-polarised): 68 s on 4 vCPUs (Intel Xeon).", "r²SCAN+rVV10+SOC single point with band energies (8 atoms, 54 k-points, bands at 15 k-points): 60 s on 16 vCPUs (Intel Xeon).", "Together these used 5.5 vCPU-hours."]}}